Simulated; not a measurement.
{"formula": "Zr2AuAl", "space_group": "P4/mmm", "property": "Bader charges", "method": {"name": "r²SCAN, with Bader's analysis of the density", "program": "our DFT code", "known_error": "In our tests on over 100 crystals, our DFT code's and VASP's mean charges of an element differed by 0.01 e in the median, and by about 0.3 e at most, in perchlorates, where our DFT code's match a calculation with all the electrons."}, "notes": ["A Bader charge is not an oxidation state: in a salt it's usually smaller, and in an alloy it also counts how the atoms share the space.", "Our own script averages the atoms' charges, and gives any maximum of the density on a bond between two like atoms of a non-metal or metalloid to those atoms.", "Electrons between the atoms, as in an electride, count as an atom's unless the density has a maximum there.", "The values leave out spin–orbit coupling."], "structure": {"cell": {"a": 3.071, "c": 8.182}, "sites": [["Zr", "2g", 0, 0, 0.2512], ["Au", "1c", 0.5, 0.5, 0], ["Al", "1d", 0.5, 0.5, 0.5]], "relaxed_in": "r²SCAN", "starting_structure": "a calculated one from the Alexandria database"}, "values": {"mean_charges_e": {"Zr": 1.05, "Au": -1.3, "Al": -0.81}, "mean_basin_volumes_Å3": {"Zr": 16.4, "Au": 23.6, "Al": 20.8}}, "ground_state": {"method": "r²SCAN", "program": "our DFT code", "energy_above_hull_meV_per_atom": 54, "magnetic_order": "none"}, "run_times": {"this_property": ["Our DFT code, r²SCAN single point with Bader charges (4 atoms, 2,700 k-points): 15 s on 4 vCPUs (AMD EPYC)."]}}